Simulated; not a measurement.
{"material": "amorphous SiO₂/largely crystalline HfO₂ with an oxide layer of 75% Ta and 25% P", "family": "dipole layers between amorphous silica and largely crystalline hafnia", "design": {"dopant": "Ta", "codopant": "P", "share": 25}, "added_cations_1e14_per_cm2": {"P": 1.81, "Ta": 5.44}, "method": "Learned potentials made this structure. NEP89 quenched the two films, and PET-MAD relaxed them, and then, with every mass set to 25 u, melted the middle of the stack at 5000 K, held it at 3200 K for 4.5 ps, cooled it to 1400 K in 9 ps and then to 100 K, and relaxed it. r²SCAN at 500 eV (PAW, Γ point, dipole correction) then relaxed it for up to 12 steps, towards 0.12 eV/Å. Atoms tagged 0 stayed where the potentials put them, and those tagged 2 moved as one body. The undoped stacks' and crystalline oxides' values were calculated beforehand in the DFT code, with the same PAW files. A threshold shift is the vacuum step of a blank, which is the same stack with a layer of HfO₂, less this stack's. In trials with P alone, no chain of bonds joined the silica to the hafnia in 3 of 16 cells. The shift of such a cell is that of two separate faces with the oxide between them, and not of a bonded gate stack.", "check_against_measurements": "This method missed its check: for six elements, differences between mean shifts were 0.32 V off, where 0.25 was allowed and predicting no change gives 0.44. That supports a large change's direction, and not its size. The other quantities are unchecked.", "limits": "There is no silicon channel, gate metal or fixed charge, and the layer was put at the interface by hand. The potentials have no explicit long-range electrostatics. PET-MAD's energies favour large dipoles more than r²SCAN's do, so it probably exaggerates differences between layers. The slab's free faces can set its gap. The melt's height is fixed by an assumed volume for each oxide, which the added thickness mostly repeats.", "note": "This is one small glass. Its step scatters from glass to glass by 0.6 to 1.2 V, depending on the layer, so only the mean of many is a prediction. A state's shares are as the DFT code divides it among the atoms, and another division would give other shares.", "zero_of_the_shifts": "The blank only adds HfO₂ to HfO₂, which should shift nothing, yet its vacuum step lies 0.26 ± 0.05 V from that of the stack with no layer, for an unknown cause. So the zero of these shifts is unsure by about that much, and those from the blank were mostly more negative than the measured ones. This layer's mean shift is negative from the blank and positive from the stack with no layer, so the calculation doesn't show which way it moves a threshold.", "threshold_shift_of_all_cells_V": {"mean": -0.209, "standard_error": 0.077, "cells": 125, "mean_from_the_stack_with_no_layer": 0.042}, "r2SCAN": {"vacuum_step_hafnia_less_silica_eV": 0.07, "slab_gap_eV": 3.424, "highest_filled_state_shares": {"O": 0.96, "Si": 0.0, "Hf": 0.04, "Ta": 0.0, "P": 0.0}, "lowest_empty_state_shares": {"O": 0.37, "Si": 0.04, "Hf": 0.03, "Ta": 0.57, "P": 0.0}, "threshold_shift_V": -1.021, "largest_force_left_eV_per_angstrom": 0.119, "dopants": {"P": {"effective_coordination_number": 3.96, "oxygen_bond_angstrom": 1.538, "share_of_its_oxygens_on_Si": 0.25, "share_of_its_oxygens_on_Hf": 0.38}, "Ta": {"effective_coordination_number": 4.76, "oxygen_bond_angstrom": 1.92, "share_of_its_oxygens_on_Si": 0.28, "share_of_its_oxygens_on_Hf": 0.59}}, "Si_O_Si_bridges": 42, "oxygens_on_one_Si": 11, "O_O_bonds": 0}, "structure_from_the_learned_potentials": {"cell_angstrom": [10.5, 10.5, 30.0], "elements": "O O O O Si O O Si O O O Si O O Si O O Si O O O O O O O O O O Si O Si O Si O O Si O Si O O O O Si O Si O O Si O O Si Si Si O O Si O O O O O Si Si O Si Si O Si Si Si O O O O O O O O O O Hf Hf Hf Hf Hf O Hf O O Hf Hf O O O O O O O O Hf O O O Hf Hf O Hf O O Hf Hf O Hf O O Hf O O O O O O Hf O O Hf Hf Hf O O Hf Hf Hf O Hf O O O O O O O O O O O O O O O Ta O O O O O Ta Ta P O O Ta O O P O Ta O O O O Ta", "tags": "0100001010110000100011001011011001110111011010101010100011111110001101102121212122212111221212222211221212211112222121111221121121112222111112211111111111111111111111111111", "positions_angstrom": [[1.927, 1.31, 7.719], [7.724, 8.935, 12.352], [3.949, 4.829, 5.948], [0.362, 1.265, 5.598], [1.901, 1.433, 6.086], [4.692, 8.739, 5.464], [4.133, 1.04, 11.962], [2.369, 4.428, 6.078], [9.739, 3.472, 11.549], [0.579, 6.617, 7.522], [3.33, 5.767, 15.375], [9.257, 7.936, 12.631], [9.398, 4.539, 7.299], [5.057, 4.369, 8.149], [8.849, 8.543, 6.144], [2.846, 0.21, 5.572], [3.24, 8.527, 19.247], [0.757, 1.27, 8.836], [10.086, 7.746, 5.423], [2.122, 8.178, 5.943], [1.6, 5.764, 13.542], [8.932, 6.576, 11.802], [7.41, 8.107, 5.511], [7.438, 3.297, 8.524], [5.4, 2.663, 10.174], [5.612, 6.641, 6.758], [2.337, 8.646, 10.906], [10.41, 8.936, 12.037], [5.364, 5.053, 6.718], [8.015, 6.107, 19.042], [2.69, 5.197, 12.421], [6.166, 9.104, 7.582], [8.04, 3.655, 7.047], [1.786, 4.338, 11.405], [0.032, 5.064, 9.619], [8.853, 8.368, 9.294], [9.86, 1.13, 8.031], [7.495, 4.286, 14.879], [2.55, 0.771, 13.897], [0.847, 2.59, 9.72], [2.357, 2.89, 5.525], [8.445, 9.817, 10.027], [7.5, 6.258, 10.994], [6.804, 4.389, 6.237], [0.491, 3.866, 10.612], [1.598, 4.3, 7.534], [8.073, 2.706, 15.051], [5.981, 8.136, 6.274], [6.608, 0.68, 11.462], [1.528, 5.65, 5.323], [5.246, 1.153, 10.749], [9.491, 1.085, 6.444], [6.136, 3.846, 9.318], [8.904, 10.156, 5.992], [3.611, 9.394, 7.77], [0.962, 7.053, 6.005], [4.783, 8.644, 12.106], [10.406, 8.115, 9.702], [7.711, 7.313, 9.772], [0.87, 0.045, 9.929], [6.826, 4.927, 10.355], [7.992, 10.398, 11.479], [3.767, 7.882, 11.049], [8.875, 8.168, 7.718], [4.966, 9.235, 8.661], [0.256, 5.11, 8.037], [3.418, 6.395, 11.564], [6.154, 8.129, 12.794], [3.306, 9.262, 6.171], [0.808, 9.089, 10.635], [5.032, 0.1, 9.546], [8.444, 2.309, 6.224], [2.604, 6.563, 24.614], [5.625, 5.699, 18.016], [2.6, 1.313, 24.617], [0.322, 5.142, 18.888], [6.102, 9.003, 24.673], [9.541, 5.352, 21.074], [4.349, 1.353, 22.663], [9.76, 0.06, 21.006], [9.603, 5.192, 23.143], [4.352, 2.606, 24.247], [0.853, 7.855, 24.245], [8.411, 3.929, 19.771], [7.851, 7.856, 24.245], [2.591, 0.102, 21.103], [10.374, 8.535, 15.78], [5.509, 7.963, 20.435], [7.851, 1.356, 22.662], [0.852, 2.605, 24.246], [0.904, 1.292, 20.458], [2.603, 9.003, 24.677], [0.456, 7.763, 19.965], [0.854, 4.077, 22.857], [0.848, 1.354, 22.661], [2.603, 3.754, 24.675], [9.601, 6.56, 24.615], [7.85, 6.605, 22.66], [8.649, 0.448, 18.524], [1.27, 1.464, 15.459], [6.1, 6.562, 24.615], [9.602, 3.751, 24.668], [6.167, 0.018, 21.009], [2.605, 10.442, 23.148], [8.601, 1.677, 16.908], [6.102, 1.313, 24.617], [6.102, 5.192, 23.144], [7.104, 2.624, 20.257], [0.998, 10.43, 18.99], [9.829, 9.143, 18.916], [3.715, 2.35, 18.327], [7.852, 9.328, 22.857], [6.102, 10.442, 23.147], [9.603, 9.0, 24.668], [6.103, 3.754, 24.672], [1.248, 4.05, 17.5], [4.35, 6.603, 22.658], [6.916, 0.331, 16.225], [3.052, 4.577, 18.123], [2.498, 0.915, 16.927], [4.559, 3.293, 19.819], [4.352, 4.076, 22.858], [4.352, 7.854, 24.245], [1.779, 2.545, 19.044], [6.226, 8.185, 14.367], [7.853, 2.606, 24.246], [7.919, 0.881, 20.477], [7.223, 7.169, 20.71], [4.352, 9.326, 22.858], [4.12, 0.433, 18.905], [4.404, 5.168, 19.695], [4.359, 9.673, 20.502], [9.604, 10.441, 23.145], [0.856, 9.328, 22.858], [2.603, 5.191, 23.145], [7.852, 4.078, 22.856], [2.566, 5.503, 20.818], [6.178, 5.335, 20.888], [8.262, 8.688, 20.01], [9.739, 2.551, 20.274], [1.186, 8.642, 17.33], [9.603, 1.309, 24.618], [0.851, 6.602, 22.66], [0.183, 2.535, 13.968], [9.138, 8.089, 17.27], [0.007, 2.453, 16.786], [4.721, 2.959, 16.707], [4.089, 9.34, 16.6], [5.915, 4.509, 14.862], [3.711, 4.299, 13.207], [0.743, 6.063, 20.478], [6.417, 6.699, 12.118], [1.654, 7.71, 14.992], [4.641, 7.974, 9.66], [4.902, 10.325, 14.104], [9.352, 7.796, 14.187], [2.64, 9.674, 17.908], [4.129, 3.867, 15.144], [1.889, 6.208, 15.036], [6.484, 8.111, 16.946], [7.967, 5.398, 15.99], [7.178, 6.435, 17.388], [10.273, 0.014, 15.631], [8.891, 0.908, 12.363], [4.022, 0.945, 13.556], [2.301, 3.267, 15.701], [9.123, 2.692, 13.149], [8.162, 4.395, 13.388], [4.596, 2.214, 14.15], [0.902, 5.576, 16.027], [8.179, 3.287, 17.885], [5.758, 9.472, 15.795]]}, "structure_after_r2SCAN": {"cell_angstrom": [10.5, 10.5, 30.0], "elements": "O O O O Si O O Si O O O Si O O Si O O Si O O O O O O O O O O Si O Si O Si O O Si O Si O O O O Si O Si O O Si O O Si Si Si O O Si O O O O O Si Si O Si Si O Si Si Si O O O O O O O O O O Hf Hf Hf Hf Hf O Hf O O Hf Hf O O O O O O O O Hf O O O Hf Hf O Hf O O Hf Hf O Hf O O Hf O O O O O O Hf O O Hf Hf Hf O O Hf Hf Hf O Hf O O O O O O O O O O O O O O O Ta O O O O O Ta Ta P O O Ta O O P O Ta O O O O Ta", "tags": "0100001010110000100011001011011001110111011010101010100011111110001101102121212122212111221212222211221212211112222121111221121121112222111112211111111111111111111111111111", "positions_angstrom": [[1.927, 1.31, 7.719], [7.748, 8.989, 12.336], [3.949, 4.829, 5.948], [0.362, 1.265, 5.598], [1.901, 1.433, 6.086], [4.692, 8.739, 5.464], [4.27, 1.045, 11.924], [2.369, 4.428, 6.078], [9.851, 3.474, 11.527], [0.579, 6.617, 7.522], [3.568, 5.846, 15.202], [9.279, 7.996, 12.643], [9.398, 4.539, 7.299], [5.057, 4.369, 8.149], [8.849, 8.543, 6.144], [2.846, 0.21, 5.572], [3.623, 8.574, 19.067], [0.757, 1.27, 8.836], [10.086, 7.746, 5.423], [2.122, 8.178, 5.943], [1.748, 5.667, 13.467], [8.956, 6.637, 11.818], [7.41, 8.107, 5.511], [7.438, 3.297, 8.524], [5.401, 2.698, 10.14], [5.612, 6.641, 6.758], [2.371, 8.658, 10.892], [10.436, 8.968, 12.01], [5.364, 5.053, 6.718], [8.433, 6.147, 18.962], [2.84, 5.143, 12.336], [6.166, 9.104, 7.582], [8.04, 3.655, 7.047], [1.936, 4.278, 11.319], [0.082, 5.083, 9.622], [8.902, 8.37, 9.294], [9.86, 1.13, 8.031], [7.76, 4.385, 14.818], [2.894, 0.708, 13.949], [0.87, 2.612, 9.66], [2.357, 2.89, 5.525], [8.511, 9.818, 10.013], [7.536, 6.281, 11.002], [6.804, 4.389, 6.237], [0.581, 3.874, 10.591], [1.598, 4.3, 7.534], [8.347, 2.809, 15.027], [5.981, 8.136, 6.274], [6.739, 0.775, 11.321], [1.528, 5.65, 5.323], [5.325, 1.181, 10.688], [9.491, 1.085, 6.444], [6.151, 3.878, 9.319], [8.904, 10.156, 5.992], [3.611, 9.394, 7.77], [0.962, 7.053, 6.005], [4.781, 8.644, 12.129], [10.462, 8.124, 9.674], [7.767, 7.306, 9.758], [0.898, 0.06, 9.924], [6.855, 4.955, 10.345], [8.072, 10.433, 11.458], [3.795, 7.891, 11.048], [8.875, 8.168, 7.718], [4.966, 9.235, 8.661], [0.256, 5.11, 8.037], [3.469, 6.382, 11.472], [6.176, 8.161, 12.801], [3.306, 9.262, 6.171], [0.844, 9.1, 10.626], [5.059, 0.115, 9.51], [8.444, 2.309, 6.224], [3.021, 6.513, 24.476], [6.062, 5.854, 17.904], [3.017, 1.264, 24.479], [0.705, 5.22, 18.763], [6.519, 8.953, 24.535], [9.969, 5.322, 20.952], [4.766, 1.303, 22.525], [10.18, 0.012, 20.849], [10.02, 5.142, 23.005], [4.769, 2.556, 24.109], [1.27, 7.805, 24.106], [8.688, 3.94, 19.743], [8.268, 7.806, 24.106], [2.974, 0.068, 20.961], [10.676, 8.589, 15.678], [5.838, 7.864, 20.265], [8.268, 1.306, 22.524], [1.269, 2.555, 24.107], [1.274, 1.326, 20.356], [3.02, 8.954, 24.538], [0.852, 7.813, 19.867], [1.271, 4.027, 22.718], [1.265, 1.304, 22.523], [3.019, 3.705, 24.536], [10.018, 6.51, 24.477], [8.266, 6.555, 22.522], [9.035, 0.468, 18.416], [1.566, 1.519, 15.404], [6.517, 6.512, 24.476], [10.019, 3.701, 24.53], [6.571, -0.06, 20.87], [3.021, 10.392, 23.01], [8.937, 1.743, 16.857], [6.519, 1.263, 24.479], [6.519, 5.142, 23.006], [7.424, 2.564, 20.16], [1.367, 10.481, 18.861], [10.199, 9.178, 18.851], [4.108, 2.418, 18.261], [8.269, 9.279, 22.719], [6.519, 10.392, 23.009], [10.02, 8.95, 24.53], [6.52, 3.704, 24.533], [1.623, 4.119, 17.426], [4.767, 6.553, 22.52], [7.296, 0.423, 16.118], [3.431, 4.671, 17.981], [2.82, 1.027, 16.856], [4.986, 3.441, 19.659], [4.769, 4.027, 22.719], [4.769, 7.804, 24.107], [2.176, 2.614, 18.984], [6.351, 8.129, 14.364], [8.269, 2.556, 24.107], [8.304, 0.87, 20.375], [7.601, 7.188, 20.608], [4.769, 9.277, 22.72], [4.505, 0.492, 18.806], [4.832, 5.317, 19.543], [4.742, 9.67, 20.357], [10.021, 10.392, 23.007], [1.273, 9.278, 22.72], [3.019, 5.141, 23.006], [8.268, 4.028, 22.718], [2.972, 5.545, 20.669], [6.672, 5.294, 20.726], [8.605, 8.712, 19.871], [10.062, 2.546, 20.206], [1.584, 8.698, 17.128], [10.019, 1.26, 24.479], [1.268, 6.553, 22.522], [0.418, 2.479, 13.864], [9.509, 8.068, 17.202], [0.341, 2.522, 16.723], [5.008, 3.008, 16.571], [4.44, 9.5, 16.468], [6.181, 4.607, 14.775], [3.945, 4.31, 13.076], [1.144, 6.102, 20.366], [6.433, 6.749, 12.079], [1.84, 7.722, 14.745], [4.672, 7.986, 9.661], [5.342, 10.406, 13.946], [9.432, 7.91, 14.195], [2.966, 9.764, 17.797], [4.397, 3.939, 15.035], [2.105, 6.227, 14.904], [6.881, 8.269, 16.918], [8.292, 5.492, 15.893], [7.643, 6.588, 17.313], [10.563, 0.066, 15.572], [8.979, 0.907, 12.366], [4.326, 0.962, 13.515], [2.574, 3.342, 15.55], [9.306, 2.682, 13.151], [8.4, 4.445, 13.324], [4.864, 2.268, 14.054], [1.169, 5.651, 15.965], [8.507, 3.336, 17.847], [6.121, 9.552, 15.731]]}, "run_times": ["melt and quench of 2 cells with the learned potential PET-MAD, 64 runs (172 atoms): 3,131 to 8,071 s each on 4 vCPUs (AMD EPYC).", "r²SCAN relaxation, 128 runs (172 atoms): 114 to 1,486 s each on 16 vCPUs (AMD EPYC, Intel Xeon).", "HSE06 single point, 4 runs (172 atoms): 612 to 1,026 s each on 16 vCPUs (AMD EPYC, Intel Xeon)."]}